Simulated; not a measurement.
{"formula": "HfIr7", "space_group": "Fm-3m", "property": "relaxed structure and formation energy", "method": {"name": "r²SCAN", "program": "dft", "known_error": "On alloys and other crystals with few anions or none in our tests, it missed measured formation enthalpies by 0.05 eV per atom and volumes by 1.5% on average. Its competing phases and elements may have used any of our builds. Put on one zero, their energies agreed within 0.13 meV per atom in nine of ten, but about one magnetic run in fifty ended in another state."}, "notes": ["A learned potential took the relaxation's first steps, and DFT finished it. No distortion of lower symmetry was looked for, except any that an order of spins or orbitals brings, so the crystal may be unstable against one.", "The values with spin–orbit coupling rest on a further run, with no atom moved. All the others leave it out.", "The hull is built from a list of measured and predicted phases of these elements, in the same method. Most of those were relaxed by a learned potential and then loosely by DFT, which in a few left the potential's cell as it was.", "In our tests the cohesive energies of 22 transition metals missed by 0.4 eV per atom on average, and a compound carries its elements' errors in proportion.", "The states at the Fermi level are averaged over about 0.1 eV.", "A label such as Ir1 counts that element's sites, in the structure's order.", "The formation energy is relative to hcp Hf and fcc Ir.", "Our list of phases has no other structure of this formula, so none was compared."], "values": {"formation_energy_eV_per_atom": -0.413, "energy_above_hull_meV_per_atom": 11, "cohesive_energy_eV_per_atom": 7.44, "band_gap_eV": 0.0, "states_at_fermi_level_per_eV_per_atom": 0.6, "unenhanced_sommerfeld_coefficient_mJ_per_K2_per_mol_of_atoms": 1.41, "density_g_per_cm3": 21.46, "volume_Å3_per_atom": 14.74, "magnetic_order": "none", "formation_energy_with_spin_orbit_eV_per_atom": -0.41, "band_gap_with_spin_orbit_eV": 0.0, "states_at_fermi_level_with_spin_orbit_per_eV_per_atom": 0.63, "dimensions_of_bonding": 3, "is_polar": false, "nearest_neighbours_Å": {"Hf–Ir": 2.75, "Ir–Ir": 2.75}, "neighbours": {"Hf": "12 Ir at 2.75 Å [cuboctahedron]", "Ir1": "12 Ir at 2.75 Å [cuboctahedron]", "Ir2": "2 Hf at 2.75 Å and 10 Ir at 2.75 Å [cuboctahedron]"}, "lowest_mixture_of_other_formulas": [{"formula": "HfIr3", "space_group": "Pm-3m", "share_of_atoms": 0.5, "formation_energy_eV_per_atom": -0.848, "structure_is_from": "the Materials Project"}, {"formula": "Ir", "share_of_atoms": 0.5}], "energy_above_that_mixture_meV_per_atom": 11}, "structure": {"cell": {"a": 7.785}, "sites": [["Hf", "4a", 0, 0, 0], ["Ir", "4b", 0.5, 0.5, 0.5], ["Ir", "24d", 0, 0.25, 0.25]], "relaxed_in": "r²SCAN", "before_relaxation": {"source": "a calculated one from the Alexandria database", "space_group": "Fm-3m", "cell": {"a": 7.833}, "sites": [["Hf", "4a", 0, 0, 0], ["Ir", "4b", 0.5, 0.5, 0.5], ["Ir", "24d", 0, 0.25, 0.25]]}}, "notes_on_the_results": {"notes": ["The relaxed crystal is itself among the listed phases, one from Alexandria.", "No lower state came from starting with parallel or opposed spins. The first, coarse run had moments, which died in the relaxation."]}, "run_times": {"relaxation_and_ground_state": ["The learned potential PET-MAD, first guess at the structure, which DFT may not use (8 atoms): 13 s on 4 vCPUs (AMD EPYC).", "r²SCAN single point, 14 runs (8 atoms): from 7 s (7×7×7 k-mesh, light settings) to 16 s (7×7×7 k-mesh, spin-polarised, light settings) on 4 vCPUs (AMD EPYC), summing to 2.4 min.", "r²SCAN single point, 2 runs (16 atoms, spin-polarised, light settings): 9 s (256 k-points) and 12 s (216 k-points) on 16 vCPUs (AMD EPYC).", "r²SCAN relaxation, 2 runs (8 atoms, 7×7×7 k-mesh, spin-polarised, 4 steps): 17 s each on 4 vCPUs (AMD EPYC).", "r²SCAN single point with band energies, 2 runs (8 atoms, bands at 72 k-points): 11 s (7×7×7 k-mesh) and 13 s (9×9×9 k-mesh) on 4 vCPUs (AMD EPYC).", "r²SCAN single point with density of states (8 atoms, 6×6×6 k-mesh, 12×12×12 k-mesh for the density of states): 16 s on 4 vCPUs (AMD EPYC).", "r²SCAN+SOC single point with density of states (8 atoms, 6×6×6 k-mesh, 12×12×12 k-mesh for the density of states): 10 s on 16 vCPUs (AMD EPYC).", "Together these used 23 vCPU-minutes."]}}